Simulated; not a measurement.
{"formula": "Ag8SnSe6", "space_group": "Pmn2_1", "property": "Mössbauer parameters", "of": {"nucleus": "119Sn"}, "method": {"name": "r²SCAN", "program": "dft", "known_error": "In our tests its isomer shifts missed 27 measured ones by 0.12 mm/s on average, and its splittings were typically a quarter off, and too large for tin(II)."}, "notes": ["The parameters are for atoms at rest. Velocities are for the γ ray of 23.87 keV. The splitting has the sign of eQVzz, for the excited level's tabulated quadrupole moment Q of −132 mb (Stone, IAEA, INDC(NDS)-0833, 2021).", "The isomer shift is against CaSnO₃ or SnO₂, from the density at the nucleus by a straight line that is fitted to the measured shifts of 27 sites. How well it ranks similar crystals hasn't been tested.", "Spin–orbit coupling is left out, which can move the gradients at and beside Sn. In our tests it moved some heavy elements' by next to nothing, and Bi's in Bi₂Se₃ by over half.", "The remaining notes are on the crystal's structure and ground state.", "A crystal with this formula and space group has been made, but this one began from another, predicted structure, and needn't have the same arrangement of atoms.", "r²SCAN puts Cu's and Ag's filled d levels too high, so such a compound's gap is typically 0.6 to 1.1 eV too narrow, and can close."], "values": {"sites": {"Sn": {"isomer_shift_mm_per_s": 1.62, "quadrupole_splitting_mm_per_s": -0.24, "Vzz_1e21_V_per_m2": 2.88, "asymmetry": 0.03, "Vzz_axis": "at 57° to its shortest bond (to Se)"}}}, "structure": {"cell": {"a": 8.06, "b": 7.844, "c": 11.019}, "sites": [["Ag", "2a", 0, 0.1218, 0], ["Ag", "2a", 0, 0.2104, 0.429], ["Ag", "4b", 0.1922, 0.0343, 0.2228], ["Ag", "4b", 0.2176, 0.6667, 0.0982], ["Ag", "4b", 0.2121, 0.6118, 0.824], ["Sn", "2a", 0, 0.7487, 0.475], ["Se", "2a", 0, 0.0051, 0.6129], ["Se", "2a", 0, 0.3131, 0.2028], ["Se", "2a", 0, 0.5004, 0.6221], ["Se", "2a", 0, 0.7912, 0.9556], ["Se", "4b", 0.2404, 0.2536, 0.8478]], "relaxed_in": "r²SCAN", "starting_structure": "a calculated one from the Open Quantum Materials Database"}, "ground_state": {"method": "r²SCAN", "program": "dft", "energy_above_hull_meV_per_atom": 0, "magnetic_order": "none"}, "notes_on_the_results": {"notes": ["By Löwdin's projections, Sn's valence shell holds 1.25 s and 2.10 p electrons, of which the p orbital along the axis of Vzz holds 0.70 electrons, and the two across it 0.70 each on average. These counts move charge from anions to cations, so they compare only between sites with like neighbours, and to about 0.03 electron. In our tests an imbalance of under 0.2 electron followed the gradient poorly. In a few test crystals an s electron was worth about +3.6 mm/s of shift, and a p electron −0.4."]}, "run_times": {"this_property": ["r²SCAN single point with electric field gradients (30 atoms, 72 k-points): 63 s on 16 vCPUs (Intel Xeon).", "r²SCAN single point (30 atoms, 72 k-points): 2.3 min on 16 vCPUs (Intel Xeon).", "Together these used 54 vCPU-minutes."]}}